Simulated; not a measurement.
{"formula": "LaRh2O6", "space_group": "P-31m", "property": "refractive index and optical absorption", "method": {"name": "r²SCAN by independent particles, moved to HSE06's gap, without excitons, local fields, phonons or spin–orbit coupling", "program": "dft", "known_error": "We have no test on magnets, and in our tests on 54 other crystals with direct gaps over 1.2 eV, it missed the refractive index measured below the gap by 3% on average."}, "notes": ["The onsets share the error of HSE06's gap. In our one test on a magnet of a 4d or 5d metal HSE06's gap was about 2 eV wider than the measured one, and in 44 magnetic insulators of 3d metals it missed by 0.7 eV on average.", "The remaining notes are on the crystal's structure and ground state.", "r²SCAN can choose the wrong magnetic order, or give one to a crystal that really has none."], "caution": "Some of these results are doubtful; see the notes after them.", "structure": {"cell": {"a": 5.188, "c": 5.146}, "sites": [["La", "1a", 0, 0, 0], ["Rh", "2d", "1/3", "2/3", 0.5], ["O", "6k", 0.3691, 0, 0.2916]], "relaxed_in": "r²SCAN", "starting_structure": "a calculated one from the Alexandria database"}, "values": {"refractive_index_at_long_wavelengths": 4.46, "electronic_permittivity": 19.9, "refractive_index_at_589_nm": 2.06, "refractive_index_at_589_nm_by_polarisation": {"across c": 1.85, "along c": 2.41}, "birefringence_at_long_wavelengths": 1.709, "birefringence_at_589_nm": 0.555, "abbe_number": null, "onset_of_direct_absorption_at_1_per_μm_eV": 0.6, "onset_above_band_gap_eV": 0.07, "onset_of_direct_absorption_at_10_per_μm_eV": 0.61, "direct_absorption_at_589_nm_per_μm": 3.8, "efficiency_of_an_ideal_solar_cell_0.5_μm_thick_by_direct_absorption_percent": 15.2}, "ground_state": {"method": "r²SCAN", "program": "dft", "energy_above_hull_meV_per_atom": 62, "magnetic_order": "antiferromagnetic"}, "notes_on_the_results": {"notes": ["Every transition is moved up by 0.31 eV, which makes the least direct gap 0.60 eV, as in HSE06. The band gap in HSE06 is 0.53 eV, and without phonons nothing is absorbed between the two.", "The transition across r²SCAN's least direct gap is weak: its Kane energy 2|p|²/m is 0.09 eV, as a mean over polarisations (0.13 across c and 0.01 along c). No transition at that point up to 3.0 eV higher has a mean Kane energy of 1 eV. But absorption is strong just above that gap, so the transition across the least direct gap doesn't describe the edge.", "Up to 8 eV, the mean ε₂, smoothed by 0.1 eV, has peaks of 31 at 0.9 eV, 4.2 at 3.0 eV and 11 at 6.0 eV.", "Light of 589 nm lies above the direct gap, so the index there is the real part of a complex one, which we haven't tested and which can change fast with the wavelength. The mean index rises by 0.8465 from 656 to 486 nm, for an Abbe number of 1.3, which doesn't count, since the crystal absorbs at or near those wavelengths.", "Sunlight (AM1.5G) offers 65.9 mA/cm² above the band gap of 0.53 eV, of which a film 500 nm thick on a mirror, with no reflection at its front, absorbs 62.1 by direct transitions. With only the radiative loss of a perfect absorber with that gap, a film's efficiency would be 15.2%. That is as uncertain as the absorption near the edge.", "The shift exceeds the gap that it corrects, so the strength of the absorption near the edge is uncertain. Where that absorption is strong, the index is uncertain too, even at long wavelengths. In a magnet one shift for all transitions is crude, and those within an ion's own shell, which colour many such crystals, are missing. r²SCAN misplaces the f levels of La, so the transitions from or to them are unreliable.", "HSE06 can hold up moments and open a false gap in a compound of a 4d or 5d metal that is really a metal, as many ruthenates and molybdates are.", "The remaining notes are on the crystal's structure and ground state.", "Without a U, the gap in r²SCAN of a compound with moments on an open d shell can be several times too narrow.", "The ground state leaves out spin–orbit coupling, which is strong on Rh, and can change or remove the moments, and with them the order and any gap."]}, "run_times": {"this_property": ["HSE06 single point with band energies, 6 runs (18 atoms, 32 k-points, spin-polarised): from 58 s to 84 s (both of those: bands at 12 k-points) on 16 vCPUs (AMD EPYC), summing to 6.7 min.", "PBEsol+U single point, 4 runs (18 atoms, 12 k-points, spin-polarised): 7 to 11 s each on 4 vCPUs (AMD EPYC), summing to 35 s.", "PBEsol+U search for the lowest filling of the orbitals (18 atoms, 12 k-points, spin-polarised, light settings): 36 s on 4 vCPUs (AMD EPYC).", "r²SCAN single point with independent-particle optics (18 atoms, 500 k-points, 178 bands, k·p interpolation between the k-points, spin-polarised): 70 s on 16 vCPUs (AMD EPYC).", "r²SCAN single point with independent-particle optics (18 atoms, 500 k-points, 1 k-point for the optics, 65 empty bands, spin-polarised): 46 s on 16 vCPUs (AMD EPYC).", "Together these used 2.4 vCPU-hours."]}}